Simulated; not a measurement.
{"film": "amorphous In–Ga oxide (In:Ga = 1:2)", "defect": "an oxygen vacancy", "method": "Plane-wave PAW DFT in VASP 6.6.1, with the potentials In_d, Ga_d_GW, Zn, O and H, at 450 eV, in a periodic amorphous cell of about 72 metal atoms, made self-consistent at the one k-point (¼, ¼, ¼). Each run begins with a rough one in PBEsol, which in a charged cell gives a BRMIX warning, as it starts from neutral atoms. Every run is a single point at a structure that r²SCAN relaxed in our DFT code, in a cell that a learned potential had quenched. A defect's structure is a minimum from a search about one site. It needn't be the lowest there, nor its charge the stable one. The cell has one defect for about 100 O, and a uniform background cancels any charge. Its O are matched to the perfect film's by the least movement, which also names any vacant site, and a distance from the defect is from the nearest of that site and its H. r²SCAN and LAK are meta-GGAs, and HSE06 is a screened hybrid. A shift is a core electron's binding energy, as XPS sees it, less its element's mean in the perfect cell. An initial-state shift has no hole, and is that of the depth of r²SCAN's 1s level, for the metals too. A shift with the hole comes from the cost in total energy of taking an electron from one atom's O 1s, In 3d, Ga 2p or Zn 2p shell and out of the cell, while the valence electrons relax, without spin, and the atoms and the other core electrons are held. That cost less the 1s level's depth is set against its mean over eight O, or two atoms of that metal, drawn at random from the perfect cell, and the difference is added to the initial-state shift. A defect's cell is aligned with the perfect one on the levels of the half of the atoms that lie furthest from the defect. The atoms described are any hydroxyl's O, the nearest metal to any H on metal and, where electrons are trapped, the nearby metal or pair of metals whose spheres gain most s electrons in r²SCAN. Beside an H, those must also match the metals that hold the electrons in our DFT code. If that leaves no O or no metal, the most changed one is added, which is that within 4 Å whose 1s level the defect moves most, up or down. In, Ga and Zn count as bonded to O within 2.65, 2.35 and 2.5 Å, and to H within 2.45, 2.2 and 2.25, and H to O within 1.3.", "film's_making": "The film is modelled by 8 cubic, periodic and stoichiometric cells of 180 atoms, with no surface and no hydrogen of their own. A learned potential cooled each from a melt, at 10 K/ps from 1,900 to 700 K, at no pressure. r²SCAN relaxed the cells to zero pressure, though a cube keeps a shear stress of about 1 GPa, and aged them: it put a vacancy (neutral, and +2) or a proton at each O, or a hydride beside each metal atom, relaxed, undid that and relaxed again, and kept any form that was over 0.04 eV lower with no O–O or metal–metal bond. A wider search can still find lower ones. A sputtered or ALD film isn't made so, and its structure may differ.", "known_errors": "An initial-state shift can have the wrong sign beside a defect: in our first 450 or so defects, r²SCAN's hole added 0.4 to 1.0 eV at a hydroxyl, and took 0.3 to 1.0 eV from a metal with trapped electrons, 0.2 ± 0.1 from a hydride's metal and 0.1 ± 0.2 from an O beside a vacancy. Beside a charged defect that was alone, with no free carriers, the shifts would be roughly 0.2 eV higher for each positive charge and lower for each negative one, which can be 100% of them, and that isn't added. The few drawn atoms leave the zero of the shifts with a hole unsure by about 0.04 eV, or 8% of a shift of 0.5 eV. In five defects' cells, a cutoff of 600 eV or four k-points moved r²SCAN's shifts by at most 0.01 eV, or 2% of their mean size. Between gases, such shifts were within about 5% of those of PySCF with all electrons, though each metal had only two or three gases. No larger cell was tried, and no second code has repeated a film.", "lab_check": "Against hydroxyls' measured O 1s shifts in eight crystalline hydroxides and oxyhydroxides, r²SCAN's were 14% (0.16 eV) off on average, mostly too small, which passes our bar of 25%. LAK's and HSE06's were 12% off. In amorphous InGaZnO₄, ZnGa₂O₄ and ZnAl₂O₄, seven separations of O 1s from a metal's line, less the same in that metal's own oxide, were 92% (0.23 eV) off in r²SCAN, which misses that bar, though the sources themselves scatter by 0.1 to 0.3 eV. The shifts of metal–metal bonds in GaSe and InSe had the right sign and were 33% too small, but are too few for a test. No shift at a vacancy or a hydride was checked.", "series": "XPS shifts: oxygen vacancies in amorphous In–Ga oxide (In:Ga = 1:2)", "cell": {"name": "cell 6, site 92", "atoms_with_no_defect": "In24 Ga48 O108", "side_Å": 13.07, "film's_density_g/cm³": 5.82}, "charge": "+2", "metals_about_the_vacant_site_in_the_perfect_film": "Ga2", "atoms_within_4_Å_of_the_defect_or_described_below,_by_their_numbers_in_this_cell,_xyz_in_Å": "the vacant site: 0.00 0.00 0.00; Ga 36: -1.75 0.50 1.15; O 143: 2.03 -1.18 1.06; O 121: 2.31 0.23 -1.26; Ga 25: 2.00 -1.63 -0.76; O 146: -2.60 0.95 -0.31; O 165: -0.83 1.72 2.13; Ga 32: 1.75 1.91 -1.23; O 116: 0.65 -1.79 -2.17; O 176: 0.36 1.74 -2.49; O 125: -1.57 -0.36 -2.65; O 118: -1.98 -0.81 2.34; O 115: 2.01 1.59 1.94; O 175: -2.72 -1.95 -0.32; In 19: -1.41 -2.47 -1.80; O 174: -0.51 -3.11 1.31; In 18: 0.94 -2.24 2.54; Ga 33: 0.68 1.33 3.19; In 17: -2.02 1.80 -2.31; In 12: 0.38 -0.17 -3.57; Ga 71: 3.11 0.12 1.87; O 88: 1.31 3.39 -0.24; O 94: 0.78 -0.48 3.65", "atoms": [{"line": "O 1s of atom 146", "is": "the most changed O within 4 Å", "neighbours_(and_how_many_O_each_metal_has)": "Ga at 1.75 Å (3 O), In at 2.15 Å (5 O), In at 2.26 Å (7 O)", "from_the_defect_Å": 2.79, "in_the_perfect_film": "Ga at 1.81 Å (4 O), In at 2.05 Å (5 O), In at 2.22 Å (7 O)", "moved_from_there_Å": 0.04, "initial-state_shift_in_r²SCAN_eV": 0.44, "of_which_the_change_from_the_perfect_film_eV": 0.78, "shift_with_the_hole_eV": {"r²SCAN": 0.24, "LAK": 0.26, "HSE06": 0.26}}, {"line": "Ga 2p of atom 36", "is": "the most changed metal within 4 Å", "neighbours": "O at 1.75, 1.79 and 1.82 Å; nearest metal Ga at 2.84 Å", "from_the_defect_Å": 2.15, "in_the_perfect_film": "O at 1.79, 1.81, 1.82 and 1.93 Å; nearest metal Ga at 2.98 Å", "moved_from_there_Å": 0.38, "initial-state_shift_in_r²SCAN_eV": 1.11, "of_which_the_change_from_the_perfect_film_eV": 1.51, "shift_with_the_hole_eV": {"r²SCAN": 1.04, "LAK": 1.03, "HSE06": 1.15}}], "other_atoms_within_4_Å": {"columns": "the atom (and its neighbours), its distance from the defect in Å, its initial-state shift in r²SCAN, and the change in that from the perfect film, in eV", "rows": ["O 143 (InGa2) 2.58 0.33 0.27", "O 121 (Ga3) 2.64 0.15 0.34", "Ga 25 (5 O) 2.69 0.07 0.16", "O 165 (Ga3) 2.86 0.58 0.43", "Ga 32 (4 O) 2.87 0.76 0.62", "O 116 (In3Ga) 2.88 0.66 0.08", "O 176 (In2Ga2) 3.06 0.79 0.15", "O 125 (In3Ga) 3.10 -0.06 0.08", "O 118 (InGa2) 3.17 0.68 0.67", "O 115 (InGa2) 3.21 0.33 -0.14", "O 175 (In2Ga) 3.36 0.12 0.09", "In 19 (6 O, was 5 O) 3.37 0.41 0.00", "O 174 (In3) 3.41 -0.39 0.04", "In 18 (5 O, was 6 O) 3.51 -0.11 0.11", "Ga 33 (4 O) 3.52 0.21 0.08", "In 17 (7 O) 3.56 0.07 0.18", "In 12 (5 O) 3.59 0.57 -0.06", "Ga 71 (4 O) 3.63 0.44 0.09", "O 88 (InGa3) 3.64 0.82 0.11", "O 94 (In2Ga) 3.77 -0.13 0.03"]}, "initial-state_shifts_in_r²SCAN_of_the_cell's_107_O": {"mean_change_from_the_perfect_film_of_the_13_within_4_Å_eV": 0.23, "greatest_eV": {"here": 0.98, "at_the_same_sites_in_the_perfect_film": 0.97}, "number_over_+0.8_eV": {"here": 2, "at_the_same_sites_in_the_perfect_film": 2}}, "rough_addition_to_the_shifts_beside_the_defect_if_it_were_alone,_with_no_background_or_free_carriers,_as_a_point_charge_in_the_film's_calculated_static_permittivity_eV": 0.4, "mean_seconds_for_one_hole_on_16_vCPUs,_with_the_last_two_starting_from_r²SCAN's_orbitals": {"the start in PBEsol": 284, "r²SCAN": 437, "LAK": 579, "HSE06": 2908}, "run_times": ["r²SCAN ground state, with core levels and field gradients, in VASP, 2 runs (179 to 180 atoms): 742 to 899 s each on 16 vCPUs (Intel Xeon).", "single points with a core hole in r²SCAN, then LAK, then HSE06, in VASP, 2 runs (179 atoms): 3,104 to 5,317 s each on 16 vCPUs (AMD EPYC).", "LAK ground state, with core levels and field gradients, in VASP (179 atoms): 903 s on 16 vCPUs (Intel Xeon).", "HSE06 ground state, with core levels and field gradients, in VASP (179 atoms): 2,965 s on 16 vCPUs (Intel Xeon)."]}